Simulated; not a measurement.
{"formula": "Sr4SeS3", "space_group": "C2/m", "property": "point defect", "of": {"defect": "interstitial Sr"}, "method": {"name": "HSE06 supercell at one k-point, with the atoms held where r²SCAN+rVV10 left them after a search in PBEsol, and corrected for its size", "program": "VASP 6.6.1, with our DFT code for the band gap and the permittivities, and pydefect 0.10.1 for the correction"}, "notes": ["Charges from +2 to 0 were calculated, in a supercell of 48 atoms whose images lie 11.4 Å apart. There, at one mean-value k-point, away from Γ, VASP relaxed seven defect structures with PBEsol, and then, with r²SCAN+rVV10, the best at each charge that the defect held. A relaxation stops, often at its first step in the second functional, once it is predicted to gain under 4 meV more in the first or 8 meV in the second, and that gain is counted. One that runs out of steps may have up to 50 meV left. The size correction (after Kumagai and Oba) uses a static permittivity of 10.3.", "Only its likeliest places were calculated, so a lower one may have been missed. Only the nearest neighbours are listed, so longer bonds may be left out.", "The remaining notes are on the crystal's structure and ground state.", "The gap in r²SCAN+rVV10 is typically 20 to 30% too narrow, by our tests."], "caution": "Some of these results are doubtful; see the notes after them.", "structure": {"cell": {"a": 14.241, "b": 4.293, "c": 7.44, "beta": 100.04}, "sites": [["Sr", "4i", 0.1255, 0, 0.3804], ["Sr", "4i", 0.3714, 0, 0.129], ["Se", "2a", 0, 0, 0], ["S", "2d", 0, 0.5, 0.5], ["S", "4i", 0.2514, 0, 0.7491]], "relaxed_in": "r²SCAN+rVV10", "starting_structure": "a calculated one from the Materials Project"}, "values": {"host_band_gap_eV": 3.27, "stable_charges": null, "transition_levels": [{"charges": "+2/0", "above_valence_band_eV": null, "below_conduction_band_eV": null}]}, "ground_state": {"method": "r²SCAN+rVV10", "program": "our DFT code", "energy_above_hull_meV_per_atom": 5, "magnetic_order": "none"}, "notes_on_the_results": {"notes": ["VASP then ran HSE06 on four of the defect's structures and on the perfect cell, with the atoms held. Those are the states that were stable in r²SCAN or might become so, and the hybrid hasn't tested any other charge. The valence-band top is the perfect cell's highest level, moved by r²SCAN's step from its k-point to the true top, and the gap of 3.3 eV is HSE06's by our DFT code.", "A carrier is widely spread in the hybrid. In so small a cell its exchange with itself and the size correction then make its level too deep, so that isn't settled.", "As the Fermi level rises through the gap, the defect's charge seems to go from +2 to 0. (+2/0) isn't settled, and came out 3.07 eV above the valence-band top and 0.21 eV below the conduction-band bottom. It takes more than one electron at once, but there the charge +1 lies 0.01 eV higher, so near that a negative U isn't shown. No negative state was found to be stable in the gap.", "Counting from the valence-band top, the study from r²SCAN+rVV10's energies, in the same gap, has (+2/+1) at 3.15 eV; (+1/0) not settled.", "At a charge of +2, it has 2 S at 2.67 Å, 2 Se at 2.77 Å and 4 Sr at 3.08 to 3.17 Å. At a charge of 0, it has 2 S at 2.68 Å, 2 Se at 2.78 Å and 4 Sr at 3.05 to 3.15 Å.", "At a charge of 0 a carrier has a wide orbital, which in so small a cell gains up to 0.10 eV too much by exchange with itself, so it may be bound that much less.", "No run was made at a negative charge, since the search stops where PBEsol shows no level of the defect's own for more electrons, so such a state isn't ruled out.", "HSE06 often makes so wide a gap too narrow, by a few tenths of an eV or, in the widest, by over 2 eV, so levels may lie further from one edge or both than is given, and one just inside the true gap may be missed."], "on_the_method": {"known_error": "This sort of defect wasn't checked systematically, but donors' levels deeper than 0.1 eV were 0.3 eV from measured ones on average, and anion vacancies' 0.5 eV."}}, "run_times": {"this_property": ["Our DFT code, r²SCAN single point, 2 runs (8 atoms): 8 s (48 k-points) and 12 s (200 k-points) on 4 vCPUs (AMD EPYC).", "Our DFT code, r²SCAN single point with band energies, 3 runs (8 atoms, 48 k-points): from 8 s (bands at 15 k-points) to 19 s (bands at 97 k-points) on 4 vCPUs (AMD EPYC), summing to 37 s.", "Our DFT code, HSE06 single point (8 atoms, 48 k-points): 23 s on 16 vCPUs (AMD EPYC).", "Our DFT code, r²SCAN single point with band energies (8 atoms, 80 k-points, bands at 4 k-points): 8 s on 4 vCPUs (AMD EPYC 9R45).", "Our DFT code, r²SCAN DFPT Γ-point phonons, permittivity and Born charges with their ground state (8 atoms, 48 k-points, further k-points of its own for the field's response): 2.2 min on 4 vCPUs (Intel Xeon Platinum 8488C).", "pydefect, finite-size charge corrections, 9 runs: 1 to 3 s each on 4 vCPUs, summing to 20 s.", "Its runs, timed or not, include those on the perfect crystal, and the semilocal search for the defect's structures."]}}